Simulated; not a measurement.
{"formula": "In8Ga3Bi2", "space_group": "C2/m", "property": "relaxed structure and formation energy", "method": {"name": "r²SCAN", "program": "dft", "known_error": "On alloys and other crystals with few anions or none in our tests, it missed measured formation enthalpies by 0.05 eV per atom and volumes by 1.5% on average. Its competing phases and elements may have used any of our builds. Put on one zero, their energies agreed within 0.13 meV per atom in nine of ten, but about one magnetic run in fifty ended in another state."}, "notes": ["A learned potential took the relaxation's first steps, and DFT finished it. No distortion of lower symmetry was looked for, except any that an order of spins or orbitals brings, so the crystal may be unstable against one.", "The hull is built from a list of measured and predicted phases of these elements, in the same method. Most of those were relaxed by a learned potential and then loosely by DFT, which in a few left the potential's cell as it was.", "Without spin–orbit coupling, which lowers free atoms of Tl, Pb, Bi and Po, the cohesive energy is too high.", "The states at the Fermi level are averaged over about 0.1 eV.", "A label such as In1 counts that element's sites, in the structure's order.", "The formation energy is relative to tetragonal In, α-Ga and rhombohedral Bi.", "Our list of phases has no other structure of this formula, so none was compared."], "structure": {"cell": {"a": 19.513, "b": 7.989, "c": 4.389, "beta": 88.31}, "sites": [["In", "4i", 0.1422, 0, 0.769], ["In", "4i", 0.4403, 0, 0.2337], ["In", "8j", 0.1434, 0.2862, 0.2496], ["Ga", "2a", 0, 0, 0], ["Ga", "4h", 0, 0.1914, 0.5], ["Bi", "4i", 0.2641, 0, 0.2843]], "relaxed_in": "r²SCAN", "before_relaxation": {"source": "a calculated one from the Alexandria database", "space_group": "C2/m", "cell": {"a": 18.597, "b": 8.197, "c": 4.673, "beta": 91.45}, "sites": [["In", "4i", 0.1456, 0, 0.7426], ["In", "4i", 0.4451, 0, 0.2382], ["In", "8j", 0.1424, 0.2831, 0.2363], ["Ga", "2a", 0, 0, 0], ["Ga", "4h", 0, 0.1837, 0.5], ["Bi", "4i", 0.2688, 0, 0.2691]]}}, "values": {"formation_energy_eV_per_atom": 0.061, "energy_above_hull_meV_per_atom": 97, "cohesive_energy_eV_per_atom": 2.42, "band_gap_eV": 0.0, "states_at_fermi_level_per_eV_per_atom": 0.42, "unenhanced_sommerfeld_coefficient_mJ_per_K2_per_mol_of_atoms": 0.98, "density_g_per_cm3": 7.51, "volume_Å3_per_atom": 26.31, "magnetic_order": "none", "formation_energy_with_spin_orbit_eV_per_atom": 0.061, "band_gap_with_spin_orbit_eV": 0.0, "states_at_fermi_level_with_spin_orbit_per_eV_per_atom": 0.44, "dimensions_of_bonding": 3, "is_polar": false, "nearest_neighbours_Å": {"Ga–Ga": 2.67, "In–Ga": 2.93, "In–Bi": 3.14}, "neighbours": {"In1": "3 Ga (1 at 2.93 and 2 at 3.41 Å), 4 In (2 at 3.11 and 2 at 3.23 Å) and 2 Bi at 3.14 and 3.33 Å", "In2": "2 Ga at 2.98 Å, 6 In at 3.06 to 3.35 Å and 1 Bi at 3.44 Å", "In3": "1 Ga at 3.07 Å, 5 In at 3.11 to 3.42 Å and 3 Bi (1 at 3.25, 1 at 3.29 and 1 at 3.38 Å)", "Ga1": "4 Ga at 2.67 Å and 2 In at 2.93 Å", "Ga2": "3 Ga (2 at 2.67 and 1 at 3.06 Å) and 6 In (2 at 2.98, 2 at 3.07 and 2 at 3.41 Å)", "Bi": "9 In at 3.14 to 3.44 Å"}, "lowest_mixture_of_other_formulas": [{"formula": "In", "space_group": "Cmce", "share_of_atoms": 0.462, "formation_energy_eV_per_atom": -0.019, "lies_below_the_elements_reference": true, "structure_is_by_analogy": true}, {"formula": "InBi", "space_group": "F-43m", "share_of_atoms": 0.308, "formation_energy_eV_per_atom": -0.087, "structure_is_from": "the Materials Project"}, {"formula": "Ga", "share_of_atoms": 0.231}], "energy_above_that_mixture_meV_per_atom": 97}, "notes_on_the_results": {"notes": ["The values with spin–orbit coupling rest on a further run, with no atom moved. All the others leave it out. The coupling's change in the states at the Fermi level is only rough, above all near a band's edge, since its tetrahedra aren't corrected for the bands' curvature.", "The InBi in the mixture lies 63 meV per atom below a measured form, which is in space group P4/nmm (COD 9008957).", "No moments survive from a start with parallel spins."]}, "run_times": {"relaxation_and_ground_state": ["The learned potential PET-MAD, first guess at the structure, which DFT may not use (13 atoms): 16 s on 4 vCPUs (AMD EPYC).", "r²SCAN single point, 2 runs (13 atoms): 22 s (96 k-points, light settings) and 31 s (36 k-points, spin-polarised) on 4 vCPUs (Intel Xeon).", "r²SCAN single point, 2 runs (13 atoms): 23 s (280 k-points) and 23 s (96 k-points, spin-polarised, light settings) on 16 vCPUs (Intel Xeon).", "r²SCAN relaxation, 2 runs (13 atoms): 10 s (120 k-points, 5 steps) and 79 s (280 k-points, 7 steps) on 16 vCPUs.", "r²SCAN single point with band energies (13 atoms, 135 k-points, bands at 198 k-points): 15 s on 16 vCPUs (AMD EPYC).", "r²SCAN single point with density of states (13 atoms, 60 k-points, 480-point k-mesh for the density of states): 19 s on 16 vCPUs (Intel Xeon).", "r²SCAN+SOC single point with density of states (13 atoms, 60 k-points, 480-point k-mesh for the density of states): 2.4 min on 16 vCPUs (Intel Xeon).", "Together these used 89 vCPU-minutes."]}}